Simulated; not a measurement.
{"formula": "Na2CrCl4", "space_group": "P2_1/c", "property": "electronic permittivity and Born charges", "method": {"name": "HSE06 perturbation theory, with the ions held, on the structure from r²SCAN+U (U = 1 eV on Cr), in its magnetic order", "program": "dft", "known_error": "In our tests of HSE06 on 15 magnetic insulators, beside four in which it gave no value or didn't finish, the electronic permittivity was typically 6% from the measured one, and no crystal's mean error was much over 10%, except in two compounds of Eu, whose values were 20 and 51% too high."}, "notes": ["The indices and the reflectance, at normal incidence, hold well below the gap and above the vibrations, and the polarisability is by Clausius and Mossotti's relation. A single permittivity is a mean over directions, and the single index and the reflectance follow from the mean electronic permittivity. The principal indices are listed lowest first, and the birefringence is their spread.", "Tensors have x along a and y in the plane of a and b, and a Born tensor is that of the atom at its site's listed position, with a row for each direction of the field. An element's sites are numbered in the structure's order.", "The structure's stability wasn't tested in HSE06.", "The remaining notes are on the crystal's structure and ground state.", "In our tests on five chlorides and bromides, the gap in r²SCAN with a U was up to 1.5 eV too narrow.", "r²SCAN+U can choose the wrong magnetic order, or give one to a crystal that really has none."], "values": {"electronic_permittivity": 2.76, "refractive_index": 1.66, "principal_refractive_indices": [1.628, 1.672, 1.681], "birefringence": 0.053, "reflectance_below_the_gap": 0.062, "electronic_polarisability_Å3_per_formula_unit": 13.9, "electronic_permittivity_tensor": [[2.8, 0, 0.06], [0, 2.8, 0], [0.06, 0, 2.68]], "born_charges_e": [{"site": "Na", "mean": 1.17, "tensor": [[1.08, -0.03, 0.02], [-0.02, 1.19, -0.15], [0.01, -0.07, 1.25]]}, {"site": "Cr", "mean": 1.91, "tensor": [[2.14, 0.04, 0.22], [0.07, 1.96, -0.06], [0.25, -0.15, 1.61]]}, {"site": "Cl1", "mean": -1.01, "tensor": [[-0.9, -0.03, 0.02], [-0.01, -1.29, -0.15], [0.01, -0.18, -0.85]]}, {"site": "Cl2", "mean": -1.11, "tensor": [[-1.25, -0.03, -0.16], [-0.04, -0.88, -0.19], [-0.14, -0.16, -1.2]]}]}, "structure": {"cell": {"a": 3.948, "b": 11.529, "c": 6.939, "beta": 92.33}, "sites": [["Na", "4e", 0.4845, 0.1816, 0.5941], ["Cr", "2a", 0, 0, 0], ["Cl", "4e", 0.0106, 0.6963, 0.6158], ["Cl", "4e", 0.44, 0.0473, 0.2421]], "relaxed_in": "r²SCAN+U (U = 1 eV on Cr)", "starting_structure": "a measured one from the Crystallography Open Database"}, "ground_state": {"method": "r²SCAN+U", "program": "dft", "energy_above_hull_meV_per_atom": 4, "magnetic_order": "antiferromagnetic"}, "run_times": {"this_property": ["HSE06 single point (28 atoms, 8 k-points, spin-polarised): 4.5 min on 16 vCPUs (AMD EPYC).", "HSE06 DFPT permittivity and Born charges with their ground state (28 atoms, 8 k-points, further k-points of its own for the field's response, spin-polarised): 4.9 min on 32 vCPUs (AMD EPYC).", "Together these used 3.8 vCPU-hours."]}}